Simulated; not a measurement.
{"formula": "Ba6Au5Ge", "space_group": "Cmmm", "property": "Mössbauer parameters", "of": {"nucleus": "197Au"}, "method": {"name": "r²SCAN", "program": "dft", "known_error": "Those of linear gold(I) were 11 to 38% too small, and those of square-planar gold(III) up to 1.9 mm/s off, most of all where the measured one is near zero."}, "notes": ["Spin–orbit coupling is left out, which can move the gradients at and beside Au. In our tests it moved some heavy elements' by next to nothing, and Bi's in Bi₂Se₃ by over half.", "The line was fitted to shifts from −1.47 to +2.45 mm/s, so one outside that range may be further off."], "caution": "Some of these results are doubtful; see the notes after them.", "structure": {"cell": {"a": 5.639, "b": 16.917, "c": 8.067}, "sites": [["Ba", "4k", 0, 0, 0.2521], ["Ba", "8n", 0, 0.3352, 0.2528], ["Au", "2b", 0.5, 0, 0], ["Au", "4i", 0, 0.1666, 0], ["Au", "4j", 0, 0.1688, 0.5], ["Ge", "2c", 0.5, 0, 0.5]], "relaxed_in": "r²SCAN", "starting_structure": "a guess, made by putting other elements into another crystal's structure, and relaxing or resizing it with learned potentials"}, "values": {"sites": {"Au1": {"isomer_shift_mm_per_s": null, "quadrupole_splitting_mm_per_s": -0.24, "Vzz_1e21_V_per_m2": -2.17, "asymmetry": 0.59, "Vzz_axis": "along b"}, "Au2": {"isomer_shift_mm_per_s": null, "quadrupole_splitting_mm_per_s": 0.24, "Vzz_1e21_V_per_m2": 2.25, "asymmetry": 0.35, "Vzz_axis": "along b"}, "Au3": {"isomer_shift_mm_per_s": null, "quadrupole_splitting_mm_per_s": -0.15, "Vzz_1e21_V_per_m2": -1.37, "asymmetry": 0.21, "Vzz_axis": "along c"}}}, "ground_state": {"method": "r²SCAN", "program": "dft", "energy_above_hull_meV_per_atom": 42, "magnetic_order": "none"}, "notes_on_the_results": {"notes": ["The parameters are for atoms at rest. Velocities are for the γ ray of 77.3 keV. The splitting has the sign of eQVzz, for the ground level's tabulated quadrupole moment Q of +547 mb (Stone, IAEA, INDC(NDS)-0833, 2021). A site's number counts its element's sites in the structure's order.", "At Au1 the isomer shift comes out as +7.55 mm/s.", "At Au1, a coarser mesh of k-points changes the quadrupole splitting by 0.01 mm/s.", "At Au2 the isomer shift comes out as +7.30 mm/s.", "At Au2, a coarser mesh of k-points changes the quadrupole splitting by 0.02 mm/s.", "At Au3 the isomer shift comes out as +7.55 mm/s.", "At Au3, a coarser mesh of k-points changes the quadrupole splitting by 0.01 mm/s.", "By Löwdin's projections in the DFT code, Au1's d orbitals hold 9.74 electrons, and dxy + dx²−y² − (dxz + dyz)/2 − dz² is +0.01, with z along the axis of Vzz; Au2's d orbitals hold 9.74 electrons, and dxy + dx²−y² − (dxz + dyz)/2 − dz² is 0.00, with z along the axis of Vzz; Au3's d orbitals hold 9.74 electrons, and dxy + dx²−y² − (dxz + dyz)/2 − dz² is +0.01, with z along the axis of Vzz. These counts move charge from anions to cations, so they compare only between sites with like neighbours, and to about 0.03 electron. A positive imbalance makes Vzz more positive, but uneven p orbitals, which aren't counted, often outweigh it.", "The isomer shift is against a source in Pt, from the density at the nucleus by a straight line that is fitted to the measured shifts of 12 sites. It misses those by nearly a fifth of their range, so the shift isn't given as a value."]}, "run_times": {"this_property": ["r²SCAN single point with electric field gradients (12 atoms, 480 k-points): 2.1 min on 4 vCPUs (Intel Xeon).", "r²SCAN single point with electric field gradients on a coarser k-mesh as a check (12 atoms, 216 k-points): 28 s on 4 vCPUs (Intel Xeon).", "r²SCAN single point (12 atoms, 216 k-points): 78 s on 4 vCPUs (Intel Xeon).", "Together these used 15 vCPU-minutes."]}}